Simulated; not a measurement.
{"formula": "AuPaCl6", "space_group": "P-1", "property": "refractive index and optical absorption", "method": {"name": "r²SCAN+rVV10 by independent particles, moved to HSE06's gap, without excitons, local fields, phonons or spin–orbit coupling", "program": "dft", "known_error": "In our tests on 54 crystals with direct gaps over 1.2 eV, it missed the refractive index measured below the gap by 3% on average, while Abbe numbers were about a quarter too high, and absorption near the edge was often only half the measured."}, "notes": ["The onsets share the error of HSE06's gap. In our three tests on gaps that end in an empty f level, HSE06 without spin–orbit coupling lay 0 to 1.1 eV above the measured optical gap.", "Coordinates of k are in the reciprocal axes of the conventional cell.", "The remaining notes are on the crystal's structure and ground state.", "Few compounds of Pa have been made, so a missing competing phase is likelier than usual.", "Where empty 5f levels set the gap, that in r²SCAN+rVV10 can be far narrower than a hybrid functional's, and we haven't tested it against measurement.", "With spin–orbit coupling a gap in r²SCAN+rVV10 is usually too narrow, so it needn't be nearer the real one than the gap without."], "caution": "Some of these results are doubtful; see the notes after them.", "values": {"refractive_index_at_long_wavelengths": 1.95, "electronic_permittivity": 3.81, "refractive_index_at_589_nm": 2.02, "refractive_index_at_589_nm_by_polarisation": {"at 39° from c": 1.95, "at 33° from b": 1.98, "at 55° from c": 2.13}, "birefringence_at_long_wavelengths": 0.159, "birefringence_at_589_nm": 0.181, "abbe_number": 17, "onset_of_direct_absorption_at_1_per_μm_eV": 3.24, "onset_above_band_gap_eV": 0.0, "onset_of_direct_absorption_at_10_per_μm_eV": 3.52, "direct_absorption_at_589_nm_per_μm": 0, "efficiency_of_an_ideal_solar_cell_0.5_μm_thick_by_direct_absorption_percent": 2.5}, "structure": {"cell": {"a": 6.275, "b": 6.549, "c": 6.328, "alpha": 69.75, "beta": 79.59, "gamma": 67.22}, "sites": [["Au", "1a", 0, 0, 0], ["Pa", "1e", 0.5, 0.5, 0], ["Cl", "2i", 0.1672, 0.4182, 0.2557], ["Cl", "2i", 0.2231, 0.8776, 0.7067], ["Cl", "2i", 0.5285, 0.7341, 0.2292]], "relaxed_in": "r²SCAN+rVV10", "starting_structure": "a calculated one from the Alexandria database"}, "ground_state": {"method": "r²SCAN+rVV10", "program": "dft", "energy_above_hull_meV_per_atom": 24, "magnetic_order": "none"}, "notes_on_the_results": {"notes": ["Every transition is moved up by 1.20 eV, which makes the least direct gap 3.24 eV, as in HSE06. That is also its band gap.", "The transition across r²SCAN+rVV10's least direct gap, at the zone-boundary point k = (0.5, 0.5, 0.5), is weak: its Kane energy 2|p|²/m is 0.09 eV, as a mean over polarisations. No transition at that point up to 3.0 eV higher has a mean Kane energy of 1 eV.", "Some polarisation reaches 1 per μm at 3.24 eV, and at 3.76 eV all of them do, a spread of 0.51 eV. The first polarisation lies at 52° from b and the last at 14° from c, 88° apart.", "Up to 10 eV, the mean ε₂, smoothed by 0.1 eV, has 5 peaks, of which the lowest in energy and the most prominent are 1.1 at 3.6 eV, 2.8 at 5.0 eV, 3.7 at 7.8 eV and 4.1 at 9.4 eV.", "Local fields would lower the index and the absorption most for light polarised perpendicular to its chains. If p, d or f levels of Au and Pa form a band edge, spin–orbit coupling mixes them, which can brighten a weak or forbidden transition, though not one that parity forbids, and can shrink the spread between polarisations. r²SCAN+rVV10 misplaces the f levels of Pa, so the transitions from or to them are unreliable.", "Spin–orbit coupling, which is left out, narrows the least direct gap by 0.27 eV, and may move the onsets by as much.", "The remaining notes are on the crystal's structure and ground state.", "The crystal's relaxation moved far from the starting structure."]}, "run_times": {"this_property": ["HSE06 single point with band energies (8 atoms, 48 k-points, bands at 4 k-points): 1.9 min on 16 vCPUs (Intel Xeon).", "r²SCAN+rVV10 single point with independent-particle optics (8 atoms, 80 k-points, 90 bands, k·p interpolation between the k-points): 38 s on 4 vCPUs (Intel Xeon).", "r²SCAN+rVV10 single point with independent-particle optics (8 atoms, 80 k-points, 1 k-point for the optics, 28 empty bands): 23 s on 4 vCPUs (AMD EPYC).", "Together these used 35 vCPU-minutes."]}}